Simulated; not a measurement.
{"formula": "FeRhF6", "space_group": "R-3", "property": "lattice thermal conductivity", "of": {"temperature_K": 600}, "method": {"name": "the phonons' Boltzmann equation with three-phonon, four-phonon and isotope scattering but none by spins, and wave-like tunnelling between branches, on forces from r²SCAN+U", "program": "The DFT code, phono3py 4.13 and FourPhonon 1.3, with our own scripts for the force constants", "known_error": "In our test of r²SCAN near 300 K on 7 crystals with such strongly damped phonons, it was typically a factor of 1.4 from the measured value, and mostly too low. None of those was a metal or a magnet, or held hydrogen."}, "notes": ["The crystal is taken as perfectly ordered, and any mixing of its elements on one kind of site, as in a solid solution, would usually lower the conductivity, and greatly if their masses differ widely.", "The conductivity is a mean over directions, for the perfect lattice as it is at 0 K, whether or not that survives to this temperature.", "The force constants were fitted to the forces in 170 randomly displaced supercells, with Born charges found by perturbation theory with PBEsol+U, on the crystal as relaxed in that, with a U of 3.5 eV on Fe.", "The forces are those of the ferromagnetic state that was calculated, at 0 K. Heat that the spins carry is left out, and so is their scattering of phonons. That scattering would lower the lattice's part, above all where the spins are disordered. In our test at 300 K, MnF₂, MnO and MnTe, and NiO and Fe₂O₃ with a U, came out at 0.7 to 1.4 times their measured conductivities, but Cr₂O₃ at 3.4 times.", "The strongest bonds set the cubic forces' share, which says little of a loosely held atom.", "The carriers' medians are weighted by the heat that each mode carries, and that of the free path needn't be the product of the other two. These medians follow whichever modes still carry the heat, so more scattering can raise them.", "Branches are counted from the lowest at each wavevector.", "The phonons' mesh has 1,089 wavevectors, and a listed mode's share of the heat is that of all its equivalent wavevectors together. The modes nearest Γ also stand for the longer waves that the mesh misses, so their shares, and those of the lowest frequencies, depend on the mesh.", "Tunnelling between branches is in the conductivity, and is left out of the shares of the heat and of the medians.", "The heat capacity and the diffusivity too are the vibrations' alone.", "Wavevectors q are in the reciprocal axes of the conventional cell.", "The remaining notes are on the crystal's structure and ground state.", "In our tests on five chlorides and bromides, the gap in r²SCAN with a U was up to 1.5 eV too narrow. We have tested no fluoride, whose gap may be several eV too narrow.", "r²SCAN+U can choose the wrong magnetic order, or give one to a crystal that really has none."], "caution": "Some of these results are doubtful; see the notes after them.", "values": {"conductivity_W_per_m_K": 6.3, "conductivity_by_axis_W_per_m_K": {"a": 5.5, "b": 5.5, "c": 8.0}, "isotopically_pure_conductivity_W_per_m_K": 6.3, "conductivity_in_100_nm_grains_W_per_m_K": 5.1, "conductivity_by_axis_within_one_100_nm_grain_W_per_m_K": {"a": 4.5, "b": 4.5, "c": 6.4}, "frequency_below_which_heat_is_carried_in_100_nm_grains_cm-1": {"50%": 83, "90%": 218}, "percent_of_heat_by_the_lowest_three_branches_in_100_nm_grains": 81, "lattice_thermal_diffusivity_mm2_per_s": 2.0, "isochoric_heat_capacity_MJ_per_m3_K": 3.23, "heat_carriers": {"median_free_path_nm": 15, "median_speed_km_per_s": 3.5, "median_lifetime_ps": 4.0, "percent_of_heat_capacity_that_carries_half_the_heat": 2.0}, "frequency_below_which_heat_is_carried_cm-1": {"50%": 73, "90%": 192}, "percent_of_heat_by_frequency_cm-1": {"0 to 50": 32, "50 to 100": 40, "100 to 150": 14, "150 to 200": 5, "200 to 250": 2, "250 to 300": 1, "300 to 350": 3, "over 350": 3}, "percent_of_heat_by_branch": {"1": 37, "2": 32, "3": 16, "4": 0, "5": 1, "6": 3, "7 to 24": 11}, "modes_that_carry_the_most_heat": [{"branch": 2, "at": "q = (1/11, 0, 0)", "equivalent_wavevectors": 6, "frequency_cm-1": 22, "speed_km_per_s": 4.7, "lifetime_ps": 30, "percent_of_heat": 4.4}, {"branch": 1, "at": "q = (1/11, 0, 0)", "equivalent_wavevectors": 6, "frequency_cm-1": 20, "speed_km_per_s": 4.4, "lifetime_ps": 30, "percent_of_heat": 3.9}, {"branch": 2, "at": "q = (0, 1/11, 1/3)", "equivalent_wavevectors": 6, "frequency_cm-1": 28, "speed_km_per_s": 3.7, "lifetime_ps": 31, "percent_of_heat": 2.8}, {"branch": 3, "at": "q = (1/11, 0, 0)", "equivalent_wavevectors": 6, "frequency_cm-1": 33, "speed_km_per_s": 5.5, "lifetime_ps": 12, "percent_of_heat": 2.4}, {"branch": 1, "at": "q = (0, 1/11, 1/3)", "equivalent_wavevectors": 6, "frequency_cm-1": 25, "speed_km_per_s": 3.0, "lifetime_ps": 26, "percent_of_heat": 1.6}, {"branch": 1, "at": "q = (1/11, 0, 1/3)", "equivalent_wavevectors": 6, "frequency_cm-1": 23, "speed_km_per_s": 2.2, "lifetime_ps": 37, "percent_of_heat": 1.2}, {"branch": 1, "at": "q = (2/11, −1/11, 1/3)", "equivalent_wavevectors": 6, "frequency_cm-1": 36, "speed_km_per_s": 3.5, "lifetime_ps": 17, "percent_of_heat": 1.1}, {"branch": 2, "at": "q = (1/11, 1/11, 1/3)", "equivalent_wavevectors": 6, "frequency_cm-1": 40, "speed_km_per_s": 4.2, "lifetime_ps": 12, "percent_of_heat": 1.1}], "heat_capacity_weighted_anharmonic_linewidth_percent_of_frequency": 4.3, "cubic_forces_at_classical_thermal_displacements_percent_of_harmonic": 25, "four_phonon_percent_of_heat_carrying_phonons_scattering": 14, "tunnelling_percent_of_conductivity": 8}, "structure": {"cell": {"a": 4.967, "c": 13.601}, "sites": [["Fe", "3a", 0, 0, 0], ["Rh", "3b", 0, 0, 0.5], ["F", "18f", 0.0028, 0.3598, 0.7489]], "relaxed_in": "r²SCAN+U (U = 2.5 eV on Fe)", "starting_structure": "a calculated one from the Alexandria database"}, "ground_state": {"method": "r²SCAN+U", "program": "dft", "energy_above_hull_meV_per_atom": 22, "magnetic_order": "ferromagnetic"}, "notes_on_the_results": {"notes": ["The conductivity would be 16% higher without four-phonon scattering, and 2% lower in the relaxation-time approximation.", "Our own correction for the longest sound waves, which phono3py's mesh samples poorly, gives 8% of the conductivity.", "The grains' walls are taken to scatter every phonon. The conductivity in grains includes 0.52 W/(m K) of tunnelling, which was calculated again with the walls' scattering added to the modes' widths. The values by axis within one grain include tunnelling.", "Tunnelling isn't calculated again for the mean values without four-phonon scattering and with one isotope of each element, but is held at 0.53 W/(m K).", "By the fitted force constants, the lowest optical mode at Γ is 153 cm⁻¹, with 100% of its kinetic energy on F; and the lowest mode of the waves that double the cell, at q = (0, 1/2, 1), is 81 cm⁻¹, with 44% of its kinetic energy on Rh, 34% on F and 21% on Fe. A mode can be low because its atoms are heavy, so these shares needn't show which atom is held most loosely.", "At 600 K its phonons are strongly damped. Heat then also shifts their frequencies, which is left out, and can change the value by a third or more.", "A separate calculation of its harmonic spectrum, by frozen waves, found no imaginary mode at its own wavevectors."]}, "run_times": {"this_property": ["Drawing of randomly displaced supercells: 2 s on 4 vCPUs (AMD EPYC).", "r²SCAN+U single point, 158 runs (spin-polarised): from 7 s (24 atoms, 24 k-points) to 56 s (40 atoms, 50 k-points) on 16 vCPUs, summing to 41 min.", "r²SCAN+U single point, 16 runs (24 atoms, 18 k-points, spin-polarised): 25 to 34 s each on 4 vCPUs (AMD EPYC), summing to 7.5 min.", "PBEsol+U single point, 3 runs (8 atoms, spin-polarised): from 6 s (98 k-points) to 12 s (432 k-points) on 4 vCPUs (AMD EPYC), summing to 30 s.", "PBEsol+U relaxation (8 atoms, 6×6×6 k-mesh, spin-polarised, 6 steps): 14 s on 4 vCPUs (AMD EPYC).", "PBEsol+U single point with band energies (8 atoms, 432 k-points, bands at 248 k-points, spin-polarised): 9 s on 16 vCPUs (AMD EPYC).", "PBEsol+U single point with band energies, 2 runs (8 atoms, 432 k-points, spin-polarised): 11 s (bands at 15 k-points) and 17 s (bands at 74 k-points) on 4 vCPUs (AMD EPYC).", "PBEsol+U DFPT permittivity and Born charges with their ground state (8 atoms, 6×6×6 k-mesh, further k-points of its own for the field's response, spin-polarised): 19 s on 16 vCPUs (AMD EPYC).", "phono3py and FourPhonon, phonon Boltzmann transport with three-phonon scattering and randomly sampled four-phonon processes, after a fit of force constants to given forces (8 atoms, 1,089 three-phonon q-points): 3.0 min on 16 vCPUs (AMD EPYC).", "Together these used 13 vCPU-hours."]}}